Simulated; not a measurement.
{"formula": "NaSm2IrO6", "space_group": "P2_1/c", "property": "relaxed structure and formation energy", "method": {"name": "r²SCAN", "program": "our DFT code", "known_error": "On compounds of trivalent lanthanides with 4f in the core in our tests, it missed measured volumes by 1.5% and five formation enthalpies by 0.1 eV per atom on average. Its competing phases and elements may have used one too. Put on one zero, their energies agreed within 0.13 meV per atom in nine of ten, but about one magnetic run in fifty ended in another state."}, "notes": ["A learned potential took the relaxation's first steps, and DFT finished it. No distortion of lower symmetry was looked for, except any that an order of spins or orbitals brings, so the crystal may be unstable against one.", "The values with spin–orbit coupling rest on a further run, with no atom moved and the spins started along c. All the others leave it out.", "The hull is built from a list of measured and predicted phases of these elements, in the same method. Most of those were relaxed by a learned potential and then loosely by DFT, which in a few left the potential's cell as it was.", "A label such as O1 counts that element's sites, in the structure's order.", "The formation energy is relative to bcc Na, rhombohedral Sm, fcc Ir and O₂ molecules.", "Our list of phases has no other structure of this formula, so none was compared.", "Sm is calculated as trivalent, with its 4f electrons held in the core, so their moment and levels are left out. Its PAW file is pslibrary's, regenerated with an added f projector that was set by agreement with VASP.", "Holding 4f in the core leaves false steps in formation energy from one lanthanide to the next. In our tests against measurement, and relative to La₂O₃, the sesquioxides in plain r²SCAN are bound too weakly by 0.4 eV for each Pr, 0.25 for Nd and 0.1 for Sm, and too strongly by up to 0.1 for Tb to Er and 0.2 for Tm. Gd's and Lu's, with 4f in the valence, are 0.15 and 0.2 too weak on that scale. The steps are smaller in alloys. The energy above the hull mostly cancels these steps. A frozen 4f shell overstates the lanthanides' contraction. In our r²SCAN tests against measured cells, insulators' volumes were typically 2% too large with Pr or Nd and 1 to 2% too small with Dy to Tm, against 0.5% too large with Y, La or Lu. Sm's empty 4f level may really lie below the conduction band, and narrow the gap.", "Its gap is called direct or indirect in the zone of the magnetic cell, which is twice as large as the crystal's primitive cell and folds its bands.", "Its values with spin–orbit coupling are our DFT code's without it, plus the changes that VASP finds in r²SCAN, since our DFT code can't add it with our PAW files that hold 4f electrons in the core.", "The magnetic orders were compared without spin–orbit coupling, which is strong on Ir, and can change which is lowest.", "r²SCAN can choose the wrong magnetic order, or give one to a crystal that really has none."], "caution": "Some of these results are doubtful; see the notes after them.", "values": {"formation_energy_eV_per_atom": -2.493, "energy_above_hull_meV_per_atom": 5, "band_gap_eV": 0.32, "gap_is_direct": true, "least_direct_gap_eV": 0.32, "density_g_per_cm3": 8.06, "volume_Å3_per_atom": 12.61, "magnetic_order_without_4f_moments": "antiferromagnetic", "kind_of_order_is_decided_in_this_method": true, "net_moment_without_4f_moments_μB_per_formula_unit": 0.0, "formation_energy_with_spin_orbit_eV_per_atom": -2.496, "band_gap_with_spin_orbit_eV": 0.3, "dimensions_of_bonding": 3, "is_polar": false, "nearest_neighbours_Å": {"Ir–O": 1.94, "Na–O": 2.23, "Sm–O": 2.29}, "neighbours": {"Na": "6 O (2 at 2.23, 2 at 2.24 and 2 at 2.32 Å) [NaO₆ octahedron, angles 84 to 96°]", "Sm": "8 O at 2.29 to 2.91 Å [1 more O at 3.37 Å]", "Ir": "6 O (2 at 1.94 and 4 at 1.99 Å) [IrO₆ octahedron]", "O1": "1 Ir at 1.99 Å, 1 Na at 2.24 Å and 3 Sm (1 at 2.32, 1 at 2.61 and 1 at 2.67 Å)", "O2": "1 Ir at 1.94 Å, 1 Na at 2.32 Å and 3 Sm (1 at 2.39, 1 at 2.57 and 1 at 2.91 Å)", "O3": "1 Ir at 1.99 Å, 1 Na at 2.23 Å and 2 Sm at 2.29 and 2.33 Å"}, "shortest_distances_of_other_pairs_Å": {"Na–Sm": 3.14, "Sm–Ir": 3.22, "Sm–Sm": 3.85, "Na–Ir": 3.95}, "lowest_mixture_of_other_formulas": [{"formula": "Sm3IrO7", "space_group": "P2_12_12_1", "share_of_atoms": 0.733, "formation_energy_eV_per_atom": -2.874, "structure_is_by_analogy": true}, {"formula": "Na3IrO4", "space_group": "C2/m", "share_of_atoms": 0.267, "formation_energy_eV_per_atom": -1.464, "structure_is_from": "our own calculations"}], "energy_above_that_mixture_meV_per_atom": 5}, "measured": ["Measured at 294 K: a = 5.466 Å, b = 5.888 Å, c = 9.497 Å and β = 124.03° (Acta Crystallographica E, 2004; COD 2204977). The relaxed volume is 0.4% smaller. In the measured cell, the relaxed fractional coordinates put every atom within 0.05 Å of its measured place.", "Measured: volume 12.66 Å³/atom (294 K, diffraction)."], "structure": {"cell": {"a": 5.448, "b": 5.865, "c": 9.416, "beta": 123.02}, "sites": [["Na", "2a", 0, 0, 0], ["Sm", "4e", 0.2219, 0.0755, 0.7432], ["Ir", "2d", 0.5, 0, 0.5], ["O", "4e", 0.1446, 0.1739, 0.4447], ["O", "4e", 0.2752, 0.7203, 0.4319], ["O", "4e", 0.3878, 0.0523, 0.2633]], "relaxed_in": "r²SCAN", "before_relaxation": {"source": "a measured one from the Crystallography Open Database", "space_group": "P2_1/c", "cell": {"a": 5.466, "b": 5.888, "c": 9.497, "beta": 124.03}, "sites": [["Na", "2a", 0, 0, 0], ["Sm", "4e", 0.2248, 0.0729, 0.7462], ["Ir", "2d", 0.5, 0, 0.5], ["O", "4e", 0.1504, 0.174, 0.4467], ["O", "4e", 0.267, 0.7175, 0.4281], ["O", "4e", 0.3933, 0.055, 0.268]]}}, "notes_on_the_results": {"notes": ["Through its 6 O, Na shares faces with 2 Sm, edges with 4 Sm, and corners with 2 Sm and 6 Ir. Through its 8 O, Sm shares faces with 1 Na and 1 Ir, edges with 2 Na, 4 Sm and 2 Ir, and corners with 1 Na, 6 Sm and 1 Ir. Through its 6 O, Ir shares faces with 2 Sm, edges with 4 Sm, and corners with 6 Na and 2 Sm.", "The relaxed crystal is itself among the listed phases, one from the Materials Project, and the Materials Project or the COD lists a sample in its space group.", "In VASP's r²SCAN, the gap with spin–orbit coupling is 0.30 eV, against 0.33 eV without it. Spin–orbit coupling changes the gap by at most a third, and on average narrows the direct gaps by under a third of the least one, so the bands are taken not to be inverted by it. Its band edges weren't searched for again with spin–orbit coupling, so its gap with that may be too wide.", "Without a U, the gap in r²SCAN of a compound with moments on an open d shell can be several times too narrow.", "By the formula's charges, its Ir has four 5d electrons, and in an octahedron spin–orbit coupling usually leaves such an ion with no moment (J = 0). So the real crystal may well have no moments on Ir, and no order of them. In our tests K₂OsBr₆ and Ba₂YIrO₆ kept their moments even with the coupling, though both are really non-magnetic (Warzanowski et al., doi:10.1103/PhysRevB.108.125120, 2023; and Hammerath et al., arXiv:1707.06027, 2017)."]}, "run_times": {"relaxation_and_ground_state": ["The learned potential PET-OMat, first guess at the structure, which DFT may not use (20 atoms): 7 s on 4 vCPUs (Intel Xeon).", "Our DFT code, r²SCAN single point, 2 runs (20 atoms): 11 s (72 k-points, light settings) and 22 s (36 k-points, spin-polarised) on 4 vCPUs (AMD EPYC).", "Our DFT code, r²SCAN single point, 16 runs (spin-polarised): from 8 s (20 atoms, 72 k-points, light settings) to 85 s (40 atoms, 80 k-points) on 16 vCPUs (AMD EPYC), summing to 6.4 min.", "Our DFT code, r²SCAN relaxation (20 atoms, 160 k-points, spin-polarised, 9 steps): 51 s on 16 vCPUs (AMD EPYC).", "Our DFT code, r²SCAN single point with band energies, 3 runs (40 atoms, 80 k-points, spin-polarised): from 22 s (bands at 17 k-points) to 90 s (bands at 108 k-points) on 16 vCPUs (AMD EPYC), summing to 2.6 min."]}}